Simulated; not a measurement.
{"film": "Ni", "face": "Ni(111)", "precursor": "Ni(dmap)2", "co_reactants": ["H2O"], "abbreviations": {"Hdmap": "1-dimethylamino-2-propanol, C5H13NO", "dmap": "1-dimethylamino-2-propoxide, C5H12NO"}, "about": "A calculated cycle of thermal atomic layer deposition (ALD), in growth on one face of the film itself, so it says nothing of nucleation on another material. Its values are calculated, and use a measurement only where they say so. The precursor and the process may never have been tried, and volatility wasn't calculated. * marks an adsorbed species, (g) a gas and (s) a solid. Formulas show which atoms are joined, and no multiple bonds.", "caveat": "In rev-vdW-DF2's tests of this slab with Cl, CO and an adatom, a finer k-mesh than the energies' moved an energy of adsorption by up to 0.01 eV (0.8%), a wider cell (where the site was the same) by 0.007 eV (0.4%), and more held layers by 0.01 eV (0.6%), where the percentages are of those energies' mean size. r²SCAN+rVV10 makes the clean slab a stronger magnet than rev-vdW-DF2 does (0.81 μB an atom against 0.65), and can stand apart on it: counted from CH₄ and H₂, it puts a C atom 0.48 eV higher, against at most 0.13 on the pure metals without spin.", "series": ["Thermal ALD on Ni(111) with H2O, in which the metal's precursor changes", "Thermal ALD on Ni(111) from Ni(dmap)2, in which the co-reactant changes", "Thermal ALD from Ni(dmap)2 and H2O, in which the film or its face changes"], "conditions": "Ni(dmap)2 at 10 Pa for 2 s, then H2O at 100 Pa for 10 s, each followed by 5 s in vacuum.", "method": {"slab": "The slab was cut from the crystal at rev-vdW-DF2's lattice (a = 3.497 Å), and is 6.1 Å thick, with its lowest 50% of atoms held. It's a magnet in rev-vdW-DF2, with up to 0.7 μB on an atom, and the learned potentials that proposed its structures take no spin.", "dft": "Plane-wave PAW DFT in our DFT code. Each adsorbed fragment and each step was calculated alone on a slab about 11 to 14 Å wide. Learned potentials proposed poses and paths, and rev-vdW-DF2 gave the structures and the adsorbates' harmonic vibrations. r²SCAN+rVV10, optB88-vdW and RPBE are single points on those. optB88-vdW is close kin to rev-vdW-DF2, so their agreement shows little. RPBE has no dispersion, and can leave a molecule unbound on those structures, which acts as a false barrier to its landing, so its kinetics means little for bulky precursors.", "network": "The steps were listed by rule: the loss of each ligand, the scissions of small fragments, chosen transfers of H and of ligands, and the ways to volatile products. A step outside that list may be faster. A metal complex or silane that any of our cycles doses is taken only in the pose in which it lands, even where a step makes it on the face. Some have a form that is lower by 0.2 to about 2 eV, so such a step can be far too slow. A larger ligand breaks down only by the one or two routes that a rough search with the learned potential PET-MAD found easiest, and takes H in one order. That choice matters: for one Ru precursor, adding other cycles' carbon fragments cut the growth 7 to 600 times, and the precursor's own deposition thousands of times.", "rates": "Harmonic transition-state theory, on the adsorbates' own modes less a saddle's lowest, with those under 50 cm⁻¹ raised to that, and ideal gases with their full entropy. There's no tunnelling, and equivalent paths count once. Diffusion and a molecule's landing in its adsorbed state are assumed to have no barrier. An atom joins or leaves a solid, with no barrier, as a bare adatom. On a flat face a lone one usually lies well above the solid, so the last ligand may leave more easily at a real step or island. A metal atom can also do so with one of the face's O, as at a kink, and in a further run with one halogen. Either can give etching, which may or may not be real. Where DFT's layers of a compound film's own elements, or of Al or Zn, gather into islands, atoms also pass straight between those and the solids, which can speed etching as well as growth, though a step's values are a lone adatom's. Other atoms first have to leave theirs.", "simulation": "Our own mean-field rate equations, with 15 sites a nm² and nothing fitted to measurements, ran from the clean face for up to 100 cycles. Residues can go on building up for thousands, so even a growth that isn't marked as still changing may later fall, or stop. By-products never return, one with a metal, Si or B but no C or H leaves no faster than its vapour pressure in that functional allows (where it isn't also a reactant, and the calculated solids and 100 Pa of O2 can make it up; RPBE's is often many powers of ten above the others', and can give false etching), and the face keeps its structure. In a cycle, residues stay on top and block the face, and a solid that their chemical potentials favour is only noted. The precursor was also run by itself, on the steps that all its cycles on this face share, and once more with its metal's carbides, nitrides, oxides and phosphides free to grow and one atomic layer of the film within reach. Any carbon of its own can also become graphite, with no barrier, in a third such run, and in no other. In those three its own O, and its N except on a nitride, are crowded as its other fragments are. No other solid has a surface of its own, so the model can miss the growth of an oxide that ends a real window. The cycles ended sooner only where they repeated exactly, or were very slow to integrate. Any others are marked as still changing if their deposit varied by over 5% plus 0.005 atoms a nm² in the last 30, unless they swing. A swing's mean can depend on the time steps. Bare foreign adatoms that are under 1e-20 a site name no solid, unless the face also holds islands of them, or bare carbon chains.", "crowding": "A fragment's binding weakens as in DFT's layers of it, or of one with the same two or more atoms other than H, and steeply beyond the densest, which a small cell can make too sharp for a large ligand. Any other, and NH3, is raised by the layer's spreading pressure times its van der Waals footprint, and if it's volatile by at most its binding. Any attraction in DFT's layers is left out, unless single atoms gather into islands. A gas with a calculated vapour pressure counts as volatile above 1e-4 Pa, a sharp switch that can itself start or stop the growth. Only this cycle's own layers lend their curves, so another cycle on this face may crowd the same fragment differently. A molecule that may lie on top of the layer takes almost no room, so one that evaporates slowly can pile up past a layer. A metal complex's saddle is raised as its reactants are, and any other by the mean of its two sides. There are no hydrogen bonds between unlike species, so NH3 and H2O are hindered too much. In 5678 of our rev-vdW-DF2 calculations of a fragment or a saddle in a layer of another, made after this rule was chosen, the mean rise was 0.52 eV, and 0.80 eV by this rule, whose mean error was 0.50 eV (77% of the rises' mean size). 40% of those layers were of O, CO, Cl or F, and 75% on pure metals. A full layer can jam, since a step's products need their whole size in it, which can give a false lack of growth. Growth can be very sensitive to those sizes: making one residue 7% smaller cut one cycle's a hundredfold, and giving fragments that differ only in H their own sizes, in place of one, moved some onsets by over 200 K, in several functionals alike. The model also assumes that H crowds only H, that bare metal atoms crowd only each other, that a co-reactant's own O, N, halogen, Si, B, Al or Zn species crowd only each other (but for O beside a halide or oxide precursor), and that all the rest crowd each other. In DFT's layers those groups do crowd each other. The assumption stands in for a real layer's defects and for reactions on top of it, so the groups' amounts can add up to more than a real face holds. One further run has a single group. Where a layer was calculated in two cells, and its lone fragment binds more strongly in the wider one than in the narrower, that gain is left out, as is any smaller repulsion."}, "checks_against_measurements": ["This model missed our pass mark against published processes (70% of each outcome right, and temperatures within 50 K, better than guessing their median and 75% in order). So did an earlier version, whose cases guided its changes. It ran at its own doses, on flat faces, and is fitted to no case, but wasn't built blind to any. Growth counted, self-limited or not, at any temperature that the paper tried, unless one foreign solid stayed favoured. The figures are rev-vdW-DF2's. Its new cases are too few for a pass. Of 6 processes that grew the metal, it grew it in 3, but all of those are just old cases with one more dose. In 6 that grew an oxide or a nitride, it grew no metal, but nothing else either. For 7 precursors, its temperatures of decomposition were a mean 219 K from the published ones (42% of the absolute temperature; +162 K with its sign), or 120 K (23%; +40 K) if their carbon can become graphite, against 85 K for guessing their median. Many of the published ones are only upper bounds, and one is disputed. On the old cases, which are no test of the changes, it grew the metal in 19 of the 24 that did (RPBE in 4, and rev-vdW-DF2 in 2 if every adsorbate crowds every other), and wrongly in 3 of the 11 that didn't. It was off by 78 K (16%; +58 K) in 18 lowest reported temperatures of growth, against 47 K for guessing, and by 267 K (50%; +255 K) in 8 of decomposition, or 126 K (24%; +37 K) with graphite, against 86 K. Temperatures outside 50 to 650 °C count as those ends, and without graphite 9 of the 15 precursors didn't decompose below 650 °C. Most of the processes that grew the metal burn the ligands of Ru, Rh or Ir, and none confirms the model's growth from a chloride, or of a silicide or an aluminide.", "The model also missed our pass mark on published processes for Co, Cu, Ni, Pt, W and four nitrides, with no silicide or aluminide among them. They were listed beforehand, but the model was then changed after runs on closely related cycles, and a few weren't calculated. In rev-vdW-DF2 it grew the metal in 13 of 15 that did (7 if every adsorbate crowds every other, and 4 in RPBE), though two of those were only a Cu precursor's own decomposition. The count stayed at 13 until more of nitrogen's steps were added, which made it 14, but that came after these results had been seen, so the gain is no test. It grew the metal in just 2 of 12 more that had been set aside as poorer tests. It grew a conducting nitride in 2 of 10 that did, and only from 450 °C. Of 28 that gave an oxide, another nitride or nothing, it wrongly grew the conductor in 11 (4 with that crowding), and nothing in 14. With O₂ or O₃ as the only co-reactant, all 12 processes of Co, Cu, Ni and W really gave oxides, but it gave the metal in 7. It was off by a mean 122 K (23% of the absolute temperature; +89 K with its sign) in 11 lowest reported temperatures of growth, most of all on the nitrides, against 79 K for guessing their median. In 11 temperatures of decomposition, many only bounds and none on Cu or Ni, it was off by 264 K (51%; +264 K), or 135 K (26%; +84 K) with graphite, against 66 K. Those figures count as 650 °C the 2 that didn't grow below that, and the 7 that didn't decompose (1 with graphite).", "Against the tabulated enthalpies of 26 whole reactions of 12 precursors (halides, carbonyls and RuO₄), for each molecule of precursor, the mean absolute error was 1.57 eV (47% of the mean size) in rev-vdW-DF2, 1.59 (47%) in r²SCAN+rVV10, 1.94 (57%) in optB88-vdW and 1.76 (52%) in RPBE. Every one was too far uphill in every method, so the methods' spread doesn't show this error. VASP repeated three of them in all but RPBE, and was a further 0.05 to 0.36 eV uphill (2% to 13% of the error). In rev-vdW-DF2, 93 differences between them of over 0.3 eV (5.1 on average) were 15% off, and 95% had the right sign. So rev-vdW-DF2 missed our pass mark (0.5 eV and 15%). For 3 that burn two precursors' ligands, the mean absolute error was 5.53 eV (8.9% of the mean size) in rev-vdW-DF2, 4.46 (7.1%) in r²SCAN+rVV10, 5.67 (9.1%) in optB88-vdW and 4.88 (7.8%) in RPBE. So rev-vdW-DF2 missed our pass mark (the same).", "Against 15 barriers of small molecules on Ru, Rh, Ir and NiAl, derived from measurements (three are those of functionals that match molecular beams, one of them RPBE), the mean absolute error was 0.41 eV (46% of the mean size) in rev-vdW-DF2, 0.50 (55%) in r²SCAN+rVV10, 0.35 (39%) in optB88-vdW and 0.16 (18%) in RPBE. On average rev-vdW-DF2 put the 7 from the gas 0.56 eV (77%) too low, the 5 splittings on the surface 0.29 eV (31%) too low and the 3 recombinations 0.28 eV (22%) too high. In rev-vdW-DF2, 29 differences between them of over 0.2 eV (0.87 on average) were 58% off, and 86% had the right sign. So rev-vdW-DF2 missed our pass mark (0.2 eV and 25%, with differences under 50% off and 85% right in sign). RPBE met it. Trends between faces are barely tested. No measured case had a halogen, a precursor or a large ligand, or was on Mo or a silicide.", "Against 9 binding energies of H, O and small molecules on Ru, Rh and Ir, derived from measurements, the mean absolute error was 0.33 eV (29% of the mean size) in rev-vdW-DF2, 0.49 (43%) in r²SCAN+rVV10, 0.33 (29%) in optB88-vdW and 0.29 (25%) in RPBE. In rev-vdW-DF2, all of them were too strong. RPBE's error is mostly that of NH₃ and two alkanes, which it binds too weakly or not at all. In rev-vdW-DF2, 7 differences between them of over 0.2 eV (0.61 on average) were 25% off, and 100% had the right sign. So rev-vdW-DF2 missed our pass mark (0.2 eV and 25%, with differences under 50% off and 85% right in sign). Trends between faces are barely tested. No measured case had a halogen, a precursor or a large ligand, or was on Mo or a compound."], "this_network": {"fragments": 76, "steps": {"with a saddle": 121, "with no saddle on their lowest proposed path": 2}, "layers": 17}, "how_steps_are_given": "Each functional's list is the reaction energy and the barrier (electronic, in eV), and log10 of the rate constant per second at 200, 300 and 400 °C. All are for the bare face, and count from reactants that lie apart, so crowding changes them. A rate is the constant times each reactant's coverage, and a landing's is for one site at its dose's pressure. The bonds and the prefactor are rev-vdW-DF2's, and the prefactor goes with the electronic barrier at 300 °C. The lists of fastest steps rank only scissions, chosen transfers and desorption, and not additions or most other reverse steps, which may be faster.", "cycle": {"simulation": "rev-vdW-DF2's at 275 °C", "outcome": "self-limited growth", "its last cycle's balance for each Ni atom, to two figures, without traces but with side reactions, which an endless supply of gas can make huge": "Ni(dmap)2(g) + 0.9 H2O(g) → Ni(s) + 1.9 CH3N(CH3)CH2C(CH3)O(g) + 0.49 CO2(g) + 0.15 HCN(g) + 0.079 CO(g) + 2.6 H2(g)", "route": "One closed route along that cycle's net flows, for one unit of Ni. Others run beside it, so its net reaction needn't be the balance. On balance this route takes up no H2O.", "net": {"reaction": "Ni(dmap)2(g) → Ni(s) + 2 CH3N(CH3)CH2C(CH3)O(g) + H2(g)", "electronic energy, and free energy at 200, 300 and 400 °C with each gas at 1 bar, in eV": {"rev-vdW-DF2": [1.03, -1.21, -1.61, -2.01], "r²SCAN+rVV10": [1.39, -0.84, -1.24, -1.64], "optB88-vdW": [1.13, -1.11, -1.51, -1.9], "RPBE": [0.17, -2.07, -2.47, -2.86]}, "agreement": "The functionals agree on the sign at 300 °C, where they differ by up to 1.23 eV, or 72% of its mean size.", "by_other_methods": {"about": "Enthalpy at 298 K, partly from measurement. The gases and the solid's free atoms are in each method, in Gaussians, with rev-vdW-DF2's vibrations. The atoms condense by their elements' measured enthalpies of sublimation (CRC Handbook, 2000), and a compound forms from its elements in rev-vdW-DF2. It has no spin–orbit coupling, whose lowering of a heavy atom would put deposition further downhill. No rate or simulation uses it. Against the tabulated enthalpies of 12 reductions of gaseous halides and oxides by H₂, the mean absolute error was 0.46 eV (20% of the mean size) in ωB97M-V, 0.55 (23%) in ωB97M(2) and 0.35 (15%) in CCSD(T). So ωB97M-V missed our pass mark (0.5 eV and 15%). On the 26 reactions by which the slabs' methods were checked, the mean absolute error was 0.72 eV (21% of the mean size) in ωB97M-V, 0.85 (25%) in ωB97M(2) and 0.32 (9.4%) in CCSD(T). On the 3 that burn ligands, the mean absolute error was 1.68 eV (2.7% of the mean size) in ωB97M-V, 1.68 (2.7%) in ωB97M(2) and 0.32 (2.1%) in CCSD(T) (on the 1 that gave a value). No scored case had Rh or Ir. The double hybrid ωB97M(2) can break down on Ni and Co complexes: it gives 4.0 eV for Ni(CO)4 → Ni + 4 CO, over twice CCSD(T)'s 1.9. No scored case had Co.", "enthalpy_at_25_°C_eV": {"CCSD(T)": 1.46, "ωB97M-V": 0.66, "ωB97M(2)": 1.64}}}, "doses": [{"dose": "Ni(dmap)2", "sum": "Ni(dmap)2(g) → Ni(s) + 2 CH3N(CH3)CH2C(CH3)O(g) + H2(g)", "steps": [{"step": "Ni(dmap)2(g) → Ni(dmap)2*", "rev-vdW-DF2": [-2.28, 0.0, 3.7, 3.7, 3.6], "r²SCAN+rVV10": [-2.98, 0.0, 3.7, 3.7, 3.6], "optB88-vdW": [-2.53, 0.0, 3.7, 3.7, 3.6], "RPBE": [0.22, 0.22, -3.9, -3.4, -3.0]}, {"step": "Ni(dmap)2* → Ni(CH3N(CH3)CH2C(CH3)O)(dmap)* + H*", "rev-vdW-DF2": [-0.42, 0.79, 7.4, 8.6, 9.5], "r²SCAN+rVV10": [-0.34, 1.04, 4.7, 6.4, 7.7], "optB88-vdW": [-0.31, 0.86, 6.6, 8.0, 9.0], "RPBE": [0.09, 0.63, 9.1, 10.0, 10.7], "bonds_at_the_saddle": "C–H 1.68 Å", "log10_prefactor": 15.6}, {"step": "Ni(CH3N(CH3)CH2C(CH3)O)(dmap)* → Ni(dmap)* + CH3N(CH3)CH2C(CH3)O*", "note": "Its lowest proposed path had no saddle. Any further barrier is the height of a pose on that path over the lowest one.", "rev-vdW-DF2": [0.13, 0.61, 7.5, 8.7, 9.6], "r²SCAN+rVV10": [0.05, 0.53, 8.3, 9.4, 10.2], "optB88-vdW": [0.16, 0.57, 7.9, 9.0, 9.9], "RPBE": [-0.26, 0.49, 8.8, 9.8, 10.5], "log10_prefactor": 14.1}, {"step": "Ni(dmap)* → Ni* + dmap*", "note": "Its lowest proposed path had no saddle. Any further barrier is the height of a pose on that path over the lowest one.", "rev-vdW-DF2": [0.31, 6.1, 7.0, 7.7], "r²SCAN+rVV10": [0.21, 0.36, 8.0, 8.6, 9.0], "optB88-vdW": [0.31, 0.56, 5.9, 6.9, 7.6], "RPBE": [0.78, 1.17, -0.6, 1.5, 3.0], "log10_prefactor": 11.8}, {"step": "dmap* → CH3N(CH3)CH2C(CH3)O* + H*", "rev-vdW-DF2": [0.16, 0.87, 5.5, 6.9, 7.9], "r²SCAN+rVV10": [0.29, 1.0, 4.2, 5.8, 7.0], "optB88-vdW": [0.25, 0.97, 4.5, 6.1, 7.2], "RPBE": [0.39, 1.01, 4.1, 5.7, 6.8], "bonds_at_the_saddle": "C–H 1.50 Å", "log10_prefactor": 14.6}, {"step": "CH3N(CH3)CH2C(CH3)O* → CH3N(CH3)CH2C(CH3)O(g)", "times": "2", "rev-vdW-DF2": [1.6, 1.6, 3.7, 6.5, 8.5], "r²SCAN+rVV10": [2.11, 2.11, -1.7, 2.1, 4.8], "optB88-vdW": [1.68, 1.68, 2.9, 5.9, 7.9], "RPBE": [-0.38, 0.0, 13.0, 13.1, 13.1], "log10_prefactor": 20.6}, {"step": "2 H* → H2*, with no saddle by assumption", "note": "Many starts of H2* fell apart as they relaxed on the learned potential PET-MAD, so the simulation lets it split and rejoin with no saddle, beside any path that has one. DFT didn't test that.", "reaction_energy_eV": {"rev-vdW-DF2": 0.82, "r²SCAN+rVV10": 0.85, "optB88-vdW": 0.79, "RPBE": 0.76}}, {"step": "H2* → H2(g)", "rev-vdW-DF2": [0.26, 0.26, 11.8, 12.2, 12.4], "r²SCAN+rVV10": [0.35, 0.35, 10.9, 11.4, 11.7], "optB88-vdW": [0.2, 0.2, 12.5, 12.7, 12.9], "RPBE": [0.0, 0.0, 13.0, 13.1, 13.1], "log10_prefactor": 14.4}, {"step": "Ni* → Ni(s)", "reaction_energy_eV": {"rev-vdW-DF2": -1.17, "r²SCAN+rVV10": -1.26, "optB88-vdW": -1.11, "RPBE": -1.05}}]}]}, "competing_reactions": {"fastest_steps_of_each_reactant_and_ligand": {"Ni(dmap)2*": [{"step": "Ni(dmap)2* → Ni(CH3N(CH3)CH2C(CH3)O)(dmap)* + H*", "values": "as above"}, {"step": "Ni(dmap)2* → Ni(CH3N(CH2)CH2CH(CH3)O)(dmap)* + H*", "rev-vdW-DF2": [-0.37, 0.81, 5.6, 6.8, 7.7], "r²SCAN+rVV10": [-0.42, 0.89, 4.8, 6.2, 7.2], "optB88-vdW": [-0.21, 0.92, 4.5, 5.9, 6.9], "RPBE": [0.2, 1.14, 2.1, 4.0, 5.3], "bonds_at_the_saddle": "C–H 1.53 Å", "log10_prefactor": 14.0}, {"step": "Ni(dmap)2* + H* → Ni(dmap)* + Hdmap*", "note": "Its top is the highest of several saddles.", "rev-vdW-DF2": [0.39, 0.95, 4.1, 5.8, 7.0], "r²SCAN+rVV10": [0.66, 1.14, 2.0, 4.1, 5.5], "optB88-vdW": [0.41, 0.99, 3.7, 5.4, 6.7], "RPBE": [-0.14, 1.03, 3.2, 5.0, 6.3], "bonds_at_the_saddle": "Ni–O 1.96 Å, O–H 1.44 Å", "log10_prefactor": 14.1}, {"step": "Ni(dmap)2* → Ni(dmap)2(g)", "rev-vdW-DF2": [2.28, 2.28, -6.0, -1.9, 1.1], "r²SCAN+rVV10": [2.98, 2.98, -13.4, -7.9, -4.1], "optB88-vdW": [2.53, 2.53, -8.7, -4.0, -0.8], "RPBE": [-0.22, 0.0, 13.0, 13.1, 13.1], "log10_prefactor": 18.2}], "H2O*": [{"step": "H2O* → H2O(g)", "rev-vdW-DF2": [0.44, 0.44, 10.6, 11.2, 11.6], "r²SCAN+rVV10": [0.59, 0.59, 9.0, 9.9, 10.5], "optB88-vdW": [0.46, 0.46, 10.4, 11.0, 11.5], "RPBE": [0.05, 0.05, 13.0, 13.1, 13.1], "log10_prefactor": 15.1}, {"step": "H2O* + O* → 2 OH*", "rev-vdW-DF2": [-0.25, 0.35, 8.7, 9.2, 9.6], "r²SCAN+rVV10": [-0.7, 0.13, 11.0, 11.1, 11.2], "optB88-vdW": [-0.26, 0.33, 8.9, 9.4, 9.8], "RPBE": [0.01, 0.45, 7.6, 8.3, 8.8], "bonds_at_the_saddle": "O–H 1.65 Å, H–O 1.02 Å", "log10_prefactor": 12.3}, {"step": "dmap* + H2O* → Hdmap* + OH*", "rev-vdW-DF2": [0.37, 0.47, 7.0, 7.7, 8.2], "r²SCAN+rVV10": [0.5, 0.59, 5.7, 6.7, 7.3], "optB88-vdW": [0.37, 0.44, 7.2, 7.9, 8.4], "RPBE": [0.26, 0.47, 7.0, 7.7, 8.2], "bonds_at_the_saddle": "O–H 1.38 Å, O–H 1.08 Å", "log10_prefactor": 11.8}], "dmap*": [{"step": "dmap* + H2O* → Hdmap* + OH*", "values": "as above"}, {"step": "dmap* → CH3N(CH3)CH2C(CH3)O* + H*", "values": "as above"}, {"step": "dmap* → CH3N(CH2)CH2CH(CH3)O* + H*", "rev-vdW-DF2": [0.04, 0.88, 5.1, 6.4, 7.4], "r²SCAN+rVV10": [0.11, 0.9, 4.9, 6.3, 7.3], "optB88-vdW": [0.13, 0.99, 3.9, 5.5, 6.6], "RPBE": [0.28, 1.08, 2.9, 4.6, 5.9], "bonds_at_the_saddle": "C–H 1.53 Å", "log10_prefactor": 14.2}]}, "the_precursor_alone": {"about": "One dose and purge of the precursor on the clean face at 400 °C, in rev-vdW-DF2's simulation.", "gases_given_off_less_taken_up_per_nm2": {"CH3N(CH3)CH2C(CH3)O(g)": 92, "H2(g)": 63, "Ni(dmap)2(g)": -48, "HCN(g)": 3.1, "CO(g)": 2.8, "CO2(g)": 0.14, "C2H2(g)": 0.03}, "left_on_each_nm2": {"C2*": 4.7, "C*": 0.093}, "one_of_its_routes": "Ni(dmap)2(g) → Ni(s) + 2 CH3N(CH3)CH2C(CH3)O(g) + H2(g)", "steps": [{"step": "Ni(dmap)2(g) → Ni(dmap)2*", "values": "as above"}, {"step": "Ni(dmap)2* → Ni(CH3N(CH3)CH2C(CH3)O)(dmap)* + H*", "values": "as above"}, {"step": "Ni(CH3N(CH3)CH2C(CH3)O)(dmap)* → Ni(dmap)* + CH3N(CH3)CH2C(CH3)O*", "values": "as above"}, {"step": "Ni(dmap)* → Ni(CH3N(CH3)CH2C(CH3)O)* + H*", "rev-vdW-DF2": [0.11, 0.9, 5.8, 7.2, 8.2], "r²SCAN+rVV10": [0.34, 1.04, 4.4, 6.0, 7.2], "optB88-vdW": [0.17, 0.95, 5.3, 6.8, 7.8], "RPBE": [0.05, 0.99, 4.9, 6.4, 7.5], "bonds_at_the_saddle": "C–H 1.62 Å", "log10_prefactor": 15.1}, {"step": "Ni(CH3N(CH3)CH2C(CH3)O)* → Ni* + CH3N(CH3)CH2C(CH3)O*", "rev-vdW-DF2": [0.37, 0.68, 3.7, 4.9, 5.8], "r²SCAN+rVV10": [0.16, 0.35, 7.2, 7.8, 8.2], "optB88-vdW": [0.4, 0.71, 3.4, 4.7, 5.6], "RPBE": [1.12, 1.53, -5.4, -2.6, -0.6], "bonds_at_the_saddle": "Ni–O 2.56 Å", "log10_prefactor": 10.9}, {"step": "CH3N(CH3)CH2C(CH3)O* → CH3N(CH3)CH2C(CH3)O(g)", "times": "2", "values": "as above"}, {"step": "2 H* → H2*, with no saddle by assumption", "values": "as above"}, {"step": "H2* → H2(g)", "values": "as above"}, {"step": "Ni* → Ni(s)", "values": "as above"}]}, "by_thermodynamics": {"about": "Each reactant's most favourable overall reaction by itself or with the film, whatever its rate, among the calculated solids and this network's gases, by rev-vdW-DF2's free energy at 300 °C.", "Ni(dmap)2": {"reaction": "Ni(dmap)2(g) → Ni(s) + 3 C(s) + CO2(g) + N2(g) + 6 CH4(g)", "electronic energy, and free energy at 200, 300 and 400 °C with each gas at 1 bar, in eV": {"rev-vdW-DF2": [-3.19, -8.85, -9.89, -10.92], "r²SCAN+rVV10": [-3.03, -8.68, -9.73, -10.75], "optB88-vdW": [-3.25, -8.9, -9.94, -10.97], "RPBE": [-5.11, -10.76, -11.8, -12.83]}, "agreement": "The functionals agree on the sign at 300 °C, where they differ by up to 2.07 eV, or 20% of its mean size."}, "H2O": "none"}, "decomposition_in_the_gas": {"method": "Single points in Gaussian bases in our DFT code, on PBE0-D3(BJ) structures, for the single steps that a search with the learned potential OrbMol-v2 found likeliest. Saddles have transition-state theory's rates, and bonds that break without one a ceiling, from rejoining at every collision. The rates are for 10 Pa of the vapour in 100 Pa of N2, and are forward ones alone, so less is lost where the products rejoin. Surfaces, chains and routes of several steps aren't counted, and can be far faster. Against 5 measured rates of silanes' and aluminium alkyls' eliminations at high pressure, the rates were off by a mean factor of 18.1 in ωB97M-V, 19.8 in PBE0-D3(BJ) and 86.0 in r²SCAN-D4. As free-energy barriers, in ωB97M-V, 8 differences between them of over 0.2 eV (0.68 on average) were 29% off, and 100% had the right sign. So ωB97M-V missed our pass mark (tenfold, with differences under 50% off and 85% right in sign). No transition metal's rate was checked, nor the slowing at low pressure. These rates aren't in the simulation.", "Ni(dmap)2": {"fastest_at_400_°C": "Ni(dmap)2 → NiH(dmap) + CH3N(CH3)CH2C(CH3)O", "doubts": ["Some of these results are doubtful; see the notes after them."], "log10 of the calculated channels' forward rate per second at 200, 300 and 400 °C": {"ωB97M-V": [-4.7, -1.4, 0.9], "PBE0-D3(BJ)": [-3.3, -0.3, 1.9], "r²SCAN-D4": [-3.3, 0.2, 2.5], "ωB97M(2)": [-8.7, -3.2, 0.1], "CCSD(T)": [-6.8, -1.6, 0.8]}, "notes_on_the_results": {"doubts": ["The total lacks Ni(dmap)2 → Ni(dmap)(CH3) + CH3N(CH3)CH2CHO, which has no rate but may be faster.", "The fastest channel, Ni(dmap)2 → NiH(dmap) + CH3N(CH3)CH2C(CH3)O, needs a change of spin, so its real rate may be lower by many powers of ten.", "ωB97M-V's energy of Ni(dmap)2 → NiH(dmap) + CH3N(CH3)CH2C(CH3)O is 44 kJ/mol below CCSD(T)'s 293 (both electronic), so the main value is unsure.", "The energy of Ni(dmap)2 → NiH(dmap) + CH3N(CH3)CH2C(CH3)O by ωB97M(2) lies 49 kJ/mol outside the other functionals' 243 to 262 (all electronic). Either side may be wrong."]}}, "H2O": {"fastest_at_400_°C": "H2O → OH + H", "log10 of a ceiling on the calculated channels' forward rate per second at 200, 300 and 400 °C": {"ωB97M-V": [-45.4, -36.0, -29.4], "PBE0-D3(BJ)": [-44.1, -35.0, -28.5], "r²SCAN-D4": [-44.1, -34.9, -28.5], "ωB97M(2)": [-45.7, -36.3, -29.6], "CCSD(T)": [-45.7, -36.3, -29.6]}}}}, "simulated_growth": {"about": "Simulated every 25 °C. Growth is the metal's atoms a nm² in the last cycle, and counts from 0.15. It's unlimited, as in chemical vapour deposition, if it's over 30 or if a dose of the precursor by itself still deposits over a quarter as much after 200 to 1,900 s of it, on the shared steps, which lack any traps or routes that this cycle's add. That deposit may then still be changing, by tenfold or more. What one reactant deposits otherwise is named at about that share, and etching is a net loss of the metal. Such rates assume an endless supply of gas. Self-limited growth needn't be saturated, since the cycle may clear the residues that stop a reactant by itself. A window is where growth is self-limited, the metal's share of the deposit is within 9 at.% of the film's, the precursor doesn't go on depositing with its residues, and no foreign solid is named. One is named only if it's favoured at the end of every dose (in unlimited growth, of the precursor's), among the elements and the incomplete set of compounds, nearly all binary, that were calculated. The face also has to hold over one atom a nm² of each of its foreign elements, even if only in whole ligands, so a solid may be favoured within a window too. Of several, the one that gains most for each of its atoms is named, though another may be more stable. Where the cycles swing, and no solid passes that test in all of them, one that passes it in over half of them is named. All four functionals put every checked deposition from a halide, a carbonyl or RuO4 too far uphill, by about half of its enthalpy's mean size, so a lack of growth, or etching, may be false even where they agree.", "doubt": "With no Hubbard U, rev-vdW-DF2 forms NiO from its elements with a static energy of -1.50 eV, 40% less in size than r²SCAN+rVV10's -2.51, so it may miss an oxide. The precursor's carbon has no sink in the model's main runs, so any that stays shuts the face, and limits the growth by assumption. A lack of deposition by the precursor alone, or a window's upper end, is therefore no sign that it's stable. In the other limit, if its carbon can also become graphite with no barrier, which may be too easy, the precursor alone first goes on depositing at 150 °C in rev-vdW-DF2. Only bare C atoms and chains become graphite, so any other fragments can jam the face, and delay that by over 100 K. At 200 to 225 °C in r²SCAN+rVV10 the cycles don't settle, but swing, and their mean is given. Such swings need the model's uniform layer, and may not be real. Whether rev-vdW-DF2 has a window rests on which adsorbates are assumed to crowd each other.", "rev-vdW-DF2": {"outcomes": {"50 to 125 °C": "no growth of Ni, with solid C favoured", "150 °C": "self-limited growth, with solid C favoured", "175 °C": "self-limited growth, with solid C favoured; the precursor by itself deposits more if its residues can form Ni3C (which is unstable to its elements at 300 °C, and so stands for an impure film)", "200 to 225 °C": "self-limited growth, with solid C favoured", "250 to 300 °C": "self-limited growth", "325 to 575 °C": "unlimited growth, with solid C favoured", "600 to 650 °C": "unlimited growth, with solid C favoured; the precursor by itself deposits more if its residues can form Ni3C (which is unstable to its elements at 300 °C, and so stands for an impure film)"}, "°C": [100, 150, 200, 250, 300, 350, 400], "Ni in a cycle": [0, 0.16, 3.9, 22, 26, 42, 66], "Ni from the precursor alone, with no sink for its carbon": [0, 0, 0, 0.0098, 0.024, 0.048, 0.12], "the same if its residues can form solids": [0, 0, 0.37, 0.51, 0.67, 0.75, 0.88], "Ni from the precursor alone, if its residues can form solids, and its carbon graphite, with no barrier": [0, 0.19, 0.34, 0.46, 0.6, 0.7, 0.84], "still_changing_in_the_last_cycle": "75 and 125 to 150 °C", "earlier_cycles_that_did_grow_where_the_last_doesn't,_if_ten_or_more": {"75 °C": 60, "100 °C": 14}, "C left in broken ligands by its first dose": [11, 11, 11, 9.6, 7.8, 8.6, 9.5], "at_125_°C_where_the_cycles_give_no_growth": {"left_on_each_nm2": {"O*": 7.4, "CH3N(C)CHC*": 1.5, "CHC*": 1.2, "CH3N(C)CH2CCH*": 1.0}, "most_limiting_step": "C2* + O* → CCO*, in the dose and purge of H2O. Its barrier on the bare face is 1.76 eV. Made ten times faster both ways, it raises the growth a few cycles later from 0.015 to 0.07, the most of 24 tried that pile up no residue. Over the last 20 of 200 more cycles the mean growth is 0.059 with that haste, and 0.026 without."}}, "r²SCAN+rVV10": {"outcomes": {"50 to 175 °C": "no growth of Ni, with solid C favoured", "200 to 225 °C": "self-limited growth, with solid C favoured", "250 °C": "self-limited growth, with solid NiO favoured", "275 to 650 °C": "self-limited growth"}, "°C": [100, 150, 200, 250, 300, 350, 400], "Ni in a cycle": [0, 0.0068, 0.22, 2.4, 2.2, 2.5, 3.9], "Ni from the precursor alone, with no sink for its carbon": [0, 0, 0, 0, 0, 0, 0], "Ni from the precursor alone, if its residues can form solids, and its carbon graphite, with no barrier": [0.021, 0.028, 1.9, 11, 120, 1100, 7400], "where_the_layer_swings_from_cycle_to_cycle_so_that_the_last_ones'_mean_is_given": "200 to 225 °C", "C left in broken ligands by its first dose": [11, 12, 11, 9.3, 9.0, 9.1, 9.5], "at_175_°C_where_the_cycles_give_no_growth": {"left_on_each_nm2": {"O*": 6.9, "CHC*": 3.3, "C2H2*": 1.1, "C2*": 0.2}, "most_limiting_step": "dmap* → CH3N(CH3)CH2C(CH3)O* + H*, in the dose and purge of Ni(dmap)2. Its barrier on the bare face is 1.00 eV. Made ten times faster both ways, it raises the growth a few cycles later from 0.043 to 0.097, the most of 33 tried that pile up no residue. Over the last 20 of 200 more cycles the mean growth is 0.098 with that haste, and 0.043 without."}}, "optB88-vdW": {"outcomes": {"50 to 75 °C": "no growth of Ni, with solid C favoured", "100 °C": "self-limited growth, with solid C favoured", "125 °C": "no growth of Ni, with solid C favoured", "150 to 225 °C": "self-limited growth, with solid C favoured", "250 °C": "self-limited growth", "275 to 650 °C": "unlimited growth, with solid C favoured"}, "°C": [100, 150, 200, 250, 300, 350, 400], "Ni in a cycle": [0.21, 0.34, 5.7, 29, 31, 55, 88], "Ni from the precursor alone, with no sink for its carbon": [0.024, 0, 0.021, 0.27, 0.66, 3.6, 12], "the same if its residues can form solids": [0.024, 0, 0.84, 2.0, 3.5, 4.1, 4.4], "Ni from the precursor alone, if its residues can form solids, and its carbon graphite, with no barrier": [0.024, 0.25, 0.8, 1.8, 2.9, 3.6, 4.0], "still_changing_in_the_last_cycle": "100 and 150 °C", "earlier_cycles_that_did_grow_where_the_last_doesn't,_if_ten_or_more": {"125 °C": 29}, "C left in broken ligands by its first dose": [11, 11, 11, 10, 7.4, 8.9, 9.4], "at_75_°C_where_the_cycles_give_no_growth": {"left_on_each_nm2": {"O*": 5.4, "CH3N(C)CH2CH(CH3)O*": 2.1, "CH3N(C)CH2CCH*": 0.34}, "most_limiting_step": "Ni(dmap)2* → Ni(CH3N(CH3)CH2C(CH3)O)(dmap)* + H*, in the dose and purge of Ni(dmap)2. Its barrier on the bare face is 0.86 eV. Made ten times faster both ways, it raises the growth a few cycles later from 0.074 to 0.32, the most of 10 tried that pile up no residue. Over the last 20 of 200 more cycles the mean growth is 0.28 with that haste, and 0.063 without."}}, "RPBE": {"outcomes": {"50 to 650 °C": "no growth of Ni"}, "°C": [100, 150, 200, 250, 300, 350, 400], "Ni in a cycle": [0, 0, 0, 0, 0, 0, 0], "Ni from the precursor alone, with no sink for its carbon": [0, 0, 0, 0, 0, 0, 0], "Ni from the precursor alone, if its residues can form solids, and its carbon graphite, with no barrier": [0, 0, 0, 0, 0, 0, 0], "C left in broken ligands by its first dose": [0, 0, 0, 0, 0, 0, 0], "at_400_°C_where_the_cycles_give_no_growth": {"left_on_each_nm2": {"O*": 4.8}, "most_limiting_step": "Ni(dmap)2* → Ni(CH3N(CH3)CH2C(CH3)O)(dmap)* + H*, in the dose and purge of Ni(dmap)2. Its barrier on the bare face is 0.63 eV. Made ten times faster both ways, it raises the growth a few cycles later from 0.0001 to 0.00099, the most of 13 tried that pile up no residue. Over the last 20 of 200 more cycles the mean growth is 0.00099 with that haste, and 0.0001 without."}}, "rev-vdW-DF2, if every adsorbate crowds every other": {"50 to 175 °C": "no growth of Ni, with solid C favoured", "200 to 300 °C": "no growth of Ni; the precursor by itself deposits more if its residues can form Ni3C (which is unstable to its elements at 300 °C, and so stands for an impure film)", "325 to 400 °C": "no growth of Ni, with solid NiO favoured; the precursor by itself deposits more if its residues can form Ni3C (which is unstable to its elements at 300 °C, and so stands for an impure film)", "425 to 650 °C": "no growth of Ni; the precursor by itself deposits more if its residues can form Ni3C (which is unstable to its elements at 300 °C, and so stands for an impure film)"}}, "one_simulated_cycle": {"about": "Cycle 4 of rev-vdW-DF2's simulation at 275 °C, on each nm². Only the largest amounts are given.", "doses": [{"dose": "Ni(dmap)2", "gases_given_off_less_taken_up": {"CH3N(CH3)CH2C(CH3)O(g)": 43, "H2(g)": 34, "Ni(dmap)2(g)": -23, "H2O(g)": 3.5, "HCN(g)": 2.5, "CO2(g)": 1.4, "CO(g)": 1.4}, "left_after_its_purge": {"O*": 3.8, "CHC*": 2.4, "C2*": 1.4, "CH3N(C)CHC*": 0.89}}, {"dose": "H2O", "gases_given_off_less_taken_up": {"H2(g)": 27, "H2O(g)": -24, "CO2(g)": 9.9, "HCN(g)": 0.9, "CO(g)": 0.47}, "left_after_its_purge": {"O*": 8.0}}]}, "simulated_window_up_to_400_°C": {"rev-vdW-DF2": "250 to 300 °C", "r²SCAN+rVV10": "275 to 400 °C", "optB88-vdW": "250 °C", "RPBE": "none", "agreement": "The functionals disagree on whether there is one.", "rev-vdW-DF2, if every adsorbate crowds every other": "none", "what the precursor's own deposition leaves of each window if its carbon can also become graphite with no barrier": {"rev-vdW-DF2": "250 to 300 °C", "r²SCAN+rVV10": "none", "optB88-vdW": "250 °C"}, "caveat": "Within rev-vdW-DF2's window, a long dose of the precursor by itself favours solid C. It might go on decomposing on that solid, which the model can't show, so a real window may end far lower.", "solids_within_a_cycle": "At 275 °C rev-vdW-DF2 favours solid C after Ni(dmap)2, by 1.14 eV an atom. The model keeps such atoms on top, for another dose to remove, so a real film may be less pure, or that solid.", "self-limited growth, without the window's other conditions": {"rev-vdW-DF2": "150 to 300 °C", "r²SCAN+rVV10": "200 to 400 °C", "optB88-vdW": "100 and 150 to 250 °C", "RPBE": "none"}}}